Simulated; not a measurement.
{"formula": "NaFeGe2O6", "space_group": "C2/c", "property": "band gap", "method": {"name": "HSE06, without phonons or spin–orbit coupling", "program": "dft", "known_error": "In our tests on 44 magnetic insulators of 3d metals, HSE06 missed the measured gap, mostly an edge of absorption, by 0.7 eV on average, and was usually too wide."}, "notes": ["Whether the gap is direct is judged in the zone of the magnetic cell, which is twice as large as the crystal's primitive cell and folds its bands.", "Excitations within a partly filled d shell can absorb light far below this gap.", "The remaining notes are on the crystal's structure and ground state.", "r²SCAN+U can choose the wrong magnetic order, or give one to a crystal that really has none."], "values": {"band_gap_eV": 4.18, "gap_type": "direct", "least_direct_gap_eV": 4.18, "sizes_of_the_largest_moments_within_atomic_spheres_μB": {"Fe": 4.02, "O": 0.11}}, "measured": ["Measured: ordered moment 3.857 μB (for Fe, 1.5 K, neutron powder diffraction).", "Measured: ordered moment 4.09 μB (for Fe, at 2.5 K, by neutron diffraction).", "Measured: ordered moment 4.09 μB (single crystal, for Fe, single-crystal neutron diffraction)."], "structure": {"cell": {"a": 10.042, "b": 8.911, "c": 5.522, "beta": 107.65}, "sites": [["Na", "4e", 0, 0.1994, 0.25], ["Fe", "4e", 0, 0.5969, 0.25], ["Ge", "8f", 0.2121, 0.0938, 0.7698], ["O", "8f", 0.1053, 0.4187, 0.1308], ["O", "8f", 0.1382, 0.0078, 0.985], ["O", "8f", 0.1426, 0.2713, 0.6973]], "relaxed_in": "r²SCAN+U (U = 2.5 eV on Fe)", "starting_structure": "a calculated one from the Materials Project"}, "ground_state": {"method": "r²SCAN+U", "program": "dft", "energy_above_hull_meV_per_atom": 0, "band_gap_eV": 3.07, "magnetic_order": "antiferromagnetic"}, "run_times": {"this_property": ["HSE06 single point with band energies (40 atoms, 16 k-points, bands at 8 k-points, spin-polarised): 99 s on 32 vCPUs (AMD EPYC)."]}}